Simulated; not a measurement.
{"formula": "Eu3In2P4", "space_group": "Pnnm", "property": "orbital make-up of the electronic states", "method": {"name": "r²SCAN+rVV10, with Löwdin's projections of the states", "program": "our DFT code", "known_error": "In our tests on 61 crystals, our DFT code and VASP agreed within 0.05 eV on a centre and 1 point on a share nine times in ten, but another choice of orbitals often changes a share by 10 to 60% of itself, and typically moves a centre by 0.1 eV, or by 0.3 for an early metal's d and 0.7 for a metal's p."}, "notes": ["Our DFT code projects the states on free atoms' orbitals, made orthogonal by Löwdin's method, and our own script averages over energy, so counts and shares are approximate.", "A shell's centre is the mean energy of the middle 80% of its filled states, over all its element's atoms, and its marks are the means around their 10% and 90% points. Its count includes its share of the bonds, so a formally empty shell has one too.", "Energies are from the Fermi level, and states are counted down to −12 eV, or −17 for Eu 5d, In 5s, In 5p and P 3p. A shell may have gaps between its marks, so its centre is a mean and needn't be a level. Weight in a distant band can pull a mark far out, and the centre too.", "Densities of states are of both spins, and are converged to about 5%, except beside narrow peaks and in dips. Those at the Fermi level are averaged over about 0.1 eV, so beside a steep edge they take in its tail.", "The rest of the states lies in shells that aren't named, such as most elements' outer s, or in no orbital, as between the atoms. Most metals' empty p shells aren't projected on, so their neighbours' counts and shares take in part of that weight.", "The d shell of Eu is wide enough to take in part of the neighbours' states, so its weight in the filled states and at the Fermi level can be too high.", "These states are calculated without spin–orbit coupling, which would split Eu 4f and In 5p.", "The remaining notes are on the crystal's structure and ground state.", "r²SCAN can make the volume of a compound of divalent Eu 5% too small."], "caution": "The crystal's structure or ground state is in some doubt; see the notes after the results.", "structure": {"cell": {"a": 6.549, "b": 15.943, "c": 4.272}, "sites": [["Eu", "2a", 0, 0, 0], ["Eu", "4g", 0.2903, 0.1974, 0], ["In", "4g", 0.1425, 0.4114, 0], ["P", "4g", 0.2301, 0.8298, 0], ["P", "4g", 0.2472, 0.5692, 0]], "relaxed_in": "r²SCAN+rVV10", "starting_structure": "a measured one from the Crystallography Open Database"}, "values": {"filled_shells": {"Eu 5d": {"electrons_per_atom": 1.6, "centre_eV": null, "lower_mark_eV": null, "upper_mark_eV": -1.5}, "Eu 4f": {"electrons_per_atom": 6.9, "centre_eV": -0.42, "lower_mark_eV": -0.5, "upper_mark_eV": -0.3}, "In 5s": {"electrons_per_atom": 0.9, "centre_eV": -7.26, "lower_mark_eV": -11.7, "upper_mark_eV": -4.8}, "In 5p": {"electrons_per_atom": 1.7, "centre_eV": null, "lower_mark_eV": null, "upper_mark_eV": -2.6}, "P 3p": {"electrons_per_atom": 3.8, "centre_eV": -3.18, "lower_mark_eV": -5.5, "upper_mark_eV": -2.0}}, "states_at_the_fermi_level_per_eV_per_atom": 0.14, "mean_states_per_eV_per_atom_in_ranges_from_the_fermi_level": {"−1.5 to 0 eV": 1.56, "−0.3 to 0 eV": 0.81, "0 to 0.3 eV": 0.15, "0 to 1.5 eV": 0.45}, "shares_at_the_fermi_level_percent": {"Eu 4f": 55, "Eu 5d": 18, "P 3p": 14, "In 5s": 4, "In 5p": 3, "the rest": 5}, "states_at_the_fermi_level_per_eV_per_atom_of_its_element": {"Eu 5d": 0.077, "Eu 4f": 0.23, "In 5s": 0.026, "In 5p": 0.019, "P 3p": 0.046}}, "ground_state": {"method": "r²SCAN+rVV10", "program": "our DFT code", "energy_above_hull_meV_per_atom": 0, "magnetic_order": "ferromagnetic"}, "notes_on_the_results": {"notes": ["Part of Eu 5d lies far down, among the s bands, which pull its lower mark down to −10.8 eV, and can pull its centre too, which comes out at −4.35 eV, so neither is given as a value.", "Part of In 5p lies far down, among the s bands, which pull its lower mark down to −10.9 eV, and can pull its centre too, which comes out at −5.36 eV, so neither is given as a value.", "Within 1.5 eV of the Fermi level the density of states, per eV and atom and averaged over about 0.1 eV, is highest (8.39) at −0.40 eV. It stays above half of that from −0.53 to −0.28 eV. Unaveraged, it is under 0.002, as in a gap or a very light band, from about −1.23 to −0.68 eV.", "The remaining notes are on the crystal's structure and ground state.", "Learned potentials relaxed some other structures of this formula and put them higher, and DFT didn't calculate them, so one may still be lower.", "r²SCAN puts europium's filled 4f states too high, which often closes a gap, and then makes its magnetic order unreliable. In that functional the crystal's electrons nearly fill whole bands, so the real one may well be a semiconductor.", "r²SCAN+rVV10 can choose the wrong magnetic order in a metal."]}, "run_times": {"this_property": ["Our DFT code, r²SCAN+rVV10 single point with density of states (18 atoms, 144 k-points, 750-point k-mesh for the density of states, spin-polarised): 3.2 min on 16 vCPUs (AMD EPYC)."]}}